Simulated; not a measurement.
{"formula": "AgAl2", "space_group": "P-3m1", "property": "phonon-limited electrical resistivity", "method": {"name": "Harmonic phonons and their coupling to the electrons by linear response in r²SCAN, without spin–orbit coupling, and then the Boltzmann equation, whose result our own script scales to the converged plasma energy", "program": "dft", "known_error": "In our tests it gave 0.35 to 1.6 times the measured resistivities of 37 compounds, and typically 0.85 times."}, "notes": ["The mesh of phonons stands for a supercell 12 Å wide. The electrons' smearing of 0.4 eV, with which the phonons were calculated, can hide a weak charge-density wave. For the sums over the Fermi surface, the phonons and their coupling were interpolated onto a much denser mesh.", "The resistivity that is given without an axis is the inverse of the conductivity's mean over directions, the mean free path is a mean too, and the plasma energy a root mean square.", "The wire is a square one along the best of three directions at right angles, whose walls scatter every electron diffusely. Wires in other directions may differ: in our two tests on cubic metals, they gave up to 7% more in NiAl, and about twice as much in ReO₃.", "In our tests on 20 superconductors, λ in r²SCAN was typically 1.5 times the value inferred from experiment."], "caution": "Some of these results are doubtful; see the notes after them.", "values": {"resistivity_300K_microohm_cm": 4.9, "resistivity_by_axis_300K_microohm_cm": {"a": 4.2, "c": 7.3}, "resistivity_rise_300K_percent_per_K": 0.38, "resistivity_77K_microohm_cm": 0.64, "resistivity_of_8nm_wire_along_best_of_three_axes_300K_microohm_cm": 12, "current_weighted_mean_free_path_300K_nm": 21, "drude_lifetime_300K_fs": 15, "electronic_thermal_conductivity_by_wiedemann_franz_300K_W_per_m_K": 150, "plasma_energy_eV": 8.1, "plasma_energy_by_axis_eV": {"a": 8.7, "c": 6.7}, "root_mean_square_fermi_speed_1e6_m_per_s": 1.28, "states_of_both_spins_at_fermi_level_per_eV_per_atom": 0.25, "electron_phonon_coupling_lambda": 0.31, "transport_electron_phonon_coupling": 0.29, "phonon_energy_below_which_half_of_the_transport_coupling_lies_meV": 23, "phonon_energy_below_which_half_of_the_resistivity_at_77K_lies_meV": 14}, "structure": {"cell": {"a": 2.938, "c": 6.57}, "sites": [["Ag", "1a", 0, 0, 0], ["Al", "2d", "1/3", "2/3", 0.3322]], "relaxed_in": "r²SCAN", "starting_structure": "a calculated one from the Alexandria database"}, "ground_state": {"method": "r²SCAN", "program": "dft", "energy_above_hull_meV_per_atom": 4, "magnetic_order": "none"}, "notes_on_the_results": {"notes": ["In μΩ cm, the resistivity is 1207 times the transport coupling, λ_tr, over the square of the plasma energy in eV, times 0.93 for how fully 300 K excites the phonons, and times 0.99 for the rest: the current favours the states that scatter least, and the bands change within kT of the Fermi level. The rise with temperature and the value at 77 K are by Ziman's formula, which at 77 K lay 10 to 80% above the full Boltzmann equation in our tests.", "The mean free path isn't scaled to the converged plasma energy, and its convergence with the mesh for the Fermi surface wasn't checked. With an eighth of the points on the mesh for the Fermi surface, the resistivity comes out within 1%, and the wire's differs by under 1%. The full mesh's density of states is within 3% of the converged one. The phonons' own mesh wasn't refined. At q = (0, 0, 0.5) and q = (0.5, 0, 0.5) in the reciprocal axes of the cell that is given, where a distortion would double the primitive cell, the phonons are merely interpolated, so an instability there could be missed."]}, "run_times": {"this_property": ["r²SCAN single point (3 atoms, 243 k-points): 7 s on 4 vCPUs (Intel Xeon).", "r²SCAN relaxation (3 atoms, 882 k-points, 4 steps): 9 s on 4 vCPUs (Intel Xeon).", "r²SCAN relaxation (3 atoms, 4,608 k-points, 5 steps): 9 s on 16 vCPUs (Intel Xeon).", "r²SCAN DFPT electron–phonon coupling with its ground state, Boltzmann resistivity and Eliashberg equations (3 atoms, 972 k-points, 36-point q-mesh, 18,432-point fine k- and q-mesh): 20 min on 16 vCPUs (Intel Xeon).", "Together these used 5.3 vCPU-hours."]}}